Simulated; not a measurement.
{"formula": "Ba4S3", "space_group": "R-3m", "property": "Bader charges", "method": {"name": "r²SCAN+rVV10, with Bader's analysis of the density", "program": "our DFT code", "known_error": "In our tests on over 100 crystals, our DFT code's and VASP's mean charges of an element differed by 0.01 e in the median, and by about 0.3 e at most, in perchlorates, where our DFT code's match a calculation with all the electrons."}, "notes": ["Sites are numbered by element in the order of the structure's list, and are given only where an element's atoms differ by 0.05 e or more.", "A Bader charge is not an oxidation state: in a salt it's usually smaller, and in an alloy it also counts how the atoms share the space.", "Our own script averages the atoms' charges, and gives any maximum of the density on a bond between two like atoms of a non-metal or metalloid to those atoms.", "Electrons between the atoms, as in an electride, count as an atom's unless the density has a maximum there.", "The remaining notes are on the crystal's structure and ground state.", "r²SCAN+rVV10 can give a metal moments that are too large, or that the real one lacks, and can choose the wrong order."], "caution": "The crystal's structure or ground state is in some doubt; see the notes after the results.", "structure": {"cell": {"a": 4.51, "c": 45.021}, "sites": [["Ba", "6c", 0, 0, 0.1214], ["Ba", "6c", 0, 0, 0.3736], ["S", "3a", 0, 0, 0], ["S", "6c", 0, 0, 0.2506]], "relaxed_in": "r²SCAN+rVV10", "starting_structure": "a calculated one from the Alexandria database"}, "values": {"mean_charges_e": {"Ba": 1.25, "S": -1.5}, "charges_of_unlike_sites_e": {"Ba1": 1.07, "Ba2": 1.42}, "mean_basin_volumes_Å3": {"Ba": 34.5, "S": 37.3}, "electrons_outside_the_atoms_per_formula_unit": 0.48}, "ground_state": {"method": "r²SCAN+rVV10", "program": "our DFT code", "energy_above_hull_meV_per_atom": 34, "magnetic_order": "ferromagnetic", "kind_of_order_is_decided_in_this_method": false}, "notes_on_the_results": {"notes": ["The density has maxima away from the nuclei, whose 0.48 electrons per formula unit belong to no atom.", "The basins leave out 6% of the cell, where the density is under 0.001 electrons per bohr³ or belongs to no atom.", "The remaining notes are on the crystal's structure and ground state.", "The magnetic order is undecided, since no order with opposed spins was tried."]}, "run_times": {"this_property": ["Our DFT code, r²SCAN+rVV10 single point with Bader charges (7 atoms, 432 k-points, spin-polarised): 36 s on 16 vCPUs (AMD EPYC)."]}}